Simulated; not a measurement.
{"formula": "MgTiNb", "space_group": "P4/nmm", "property": "magnetic ground state among collinear orders", "method": {"name": "r²SCAN", "program": "dft", "known_error": "On metals with no moment on V to Ni or in an f shell in our tests, it told rightly whether a magnet has a net moment or is an antiferromagnet in 4 of 7, gave moments to 7 of 18 that have no magnetic order, and made weak magnets' moments several times too large. Its competing phases and elements may have used any of our builds. Put on one zero, their energies agreed within 0.13 meV per atom in nine of ten, but about one magnetic run in fifty ended in another state."}, "structure": {"origin_choice": 2, "cell": {"a": 3.307, "c": 10.558}, "sites": [["Mg", "2c", 0.25, 0.25, 0.0944], ["Ti", "2c", 0.25, 0.25, 0.7192], ["Nb", "2c", 0.25, 0.25, 0.4248]], "relaxed_in": "r²SCAN", "starting_structure": "a calculated one from the Alexandria database"}, "values": {"magnetic_order": "none", "kind_of_order_is_decided_in_this_method": true, "net_moment_μB_per_formula_unit": 0.0}, "ground_state": {"method": "r²SCAN", "program": "dft", "energy_above_hull_meV_per_atom": 53}, "notes_on_the_results": {"notes": ["No lower state came from starting with parallel or opposed spins."]}}